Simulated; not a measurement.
{"film": "amorphous In–Ga–Zn oxide (In:Ga:Zn = 1:2:1)", "defect": "an oxygen vacancy", "series": "Oxygen vacancies in amorphous In–Ga–Zn oxide (In:Ga:Zn = 1:2:1), from site to site", "method": "Plane-wave PAW DFT in our DFT code, at the one k-point (¼, ¼, ¼) and at the film's own fixed lattice. r²SCAN found the structures, with the middle of a smooth cutoff at 330 eV in the searches and then at 540 eV. HSE06, DD-PBE0 and HISS are single points at those structures, at 510 eV. DD-PBE0 has 1/ε∞ = 0.287 of exact exchange, by the film's calculated ε∞, and HISS is a double range-separated hybrid. An even number of electrons was relaxed without spin, and then tested for a lower magnetic state in r²SCAN, but in the hybrids only at saddles with a narrow gap. \"HSE06, relaxed\" is no single point, but has each structure converged again in HSE06. At each charge DFT relaxed starting structures about the site, and for a full shell that stayed there a learned potential proposed more. The lowest form at the site was taken, which needn't be the lowest in the cell. Where hops were searched, it then settled, step by step, into any lower minimum that it reaches with its electrons kept, either over less than 0.2 eV or, if that minimum is no hop away, by a way no higher than its lowest hop. Values are for the settled form unless they say otherwise. A vacancy lies at that O site of the perfect film which is left over when all O are matched to those by the least movement, so it can move while trapped electrons stay on some of the same metals. An ionised one often settles at another site, and its main level then includes that move. Annealing, which wasn't done, would let an ionised one find lower sites and the glass close up further about it, and so raise its levels. A formation energy has the Fermi level at the conduction edge, counts O from ½O₂ and H from ½H₂ at rest, and has Kumagai and Oba's correction for a charge's images. A level (q/q′) is the Fermi level at which those charges tie. Levels are counted from the same method's conduction edge in the perfect cell, with its atoms at rest, so a negative one is in the gap and a positive one in the band. That edge is at Γ, from a 2×2×2 mesh. Electrons that spread over more than a quarter of the atoms are the band's, and give no value. Atoms' shares and charges, lengths and harmonic wavenumbers are r²SCAN's. A free energy adds the ideal gas and three modes for each atom that comes or goes, and no other change in the film's vibrations or edges. To see whether the glass itself had relaxed, each full shell's form was undone, with any missing O put back in the best of up to 25 holes. A form one hop away wasn't, and may include such a gain. It's the end of one of the lowest few hops, and others may end lower. In, Ga and Zn count as bonded to O within 2.65, 2.35 and 2.5 Å, and to H within 2.45, 2.2 and 2.25. A bond to O is broken or made if it passes that by 0.15 Å on both sides. Coordinates are in Å from the O, the vacant site, the H or the middle of two H.", "film's_making": "The film is modelled by 8 cubic, periodic and stoichiometric cells of 171 atoms, with no surface and no hydrogen of their own. A learned potential cooled each from a melt, at 10 K/ps from 1,900 to 700 K, at no pressure. r²SCAN relaxed the cells to zero pressure, though a cube keeps a shear stress of about 1 GPa, and aged them: it put a vacancy (neutral, and +2) or a proton at each O, or a hydride beside each metal atom, relaxed, undid that and relaxed again, and kept any form that was over 0.04 eV lower with no O–O or metal–metal bond. A wider search can still find lower ones. A sputtered or ALD film isn't made so, and its structure may differ.", "known_errors": "At 34 sites r²SCAN's search was repeated with twice the effort and another seed. Of their 60 forms, 49 kept their energy within 0.05 eV. Seven came out lower, by up to 0.4 eV (about 30% of r²SCAN's gap), and four higher, by up to 0.75. Forms in five compositions were relaxed again in cells eight times as large, in r²SCAN at the lower cutoff and with no new search. Some bare vacancies then gave their electrons to the band, and fell by 0.4 to 1.5 eV (30% of r²SCAN's gap or more), so the small cell can hold forms that a film wouldn't. They were all three neutral ones whose filled level lay within 0.3 eV of the conduction edge, three of 13 from there to 0.7, and seven of nine at +1 within 0.6, but none of 13 deeper forms. With electrons kept at the defect, 39 levels moved by 0.05 eV (root mean square; 4% of that gap), and 81 formation energies by 0.06, but 20 others, in which more than five atoms move over 0.5 Å, by 0.18 (15%). At the same structures, 16 r²SCAN levels differed in VASP by 0.04 eV, and 40 formation energies by 0.07 (root mean squares; 3 and 5% of the gap). From each method's conduction edge, 29 levels lay on average 0.57 eV higher in r²SCAN than in the RPA with G₀W₀'s edge, and 0.40 higher in HSE06 (19 and 14% of G₀W₀'s gap). DD-PBE0's and HISS's differed from the RPA's by 2 and 5% of it (root mean squares), though their gaps are 17% wider. Where the ionised vacancy barely stays at its site, how far it settles depends on the search. ", "lab_check": "We found no measured thermodynamic level or formation energy of this defect in an amorphous film, so those and their trends with composition are unchecked. In crystalline ZnO, each method makes the vacancy deep, with no stable +1 charge, as is observed. Its filled level's depth there was 32% (1.0 eV) less than its absorption peak's energy in HSE06, which misses our bar of 0.8 eV, and 9 to 11% less in DD-PBE0 and HISS. With no bar set, 53 neutral vacancies' filled levels in amorphous InGaZnO₄ were compared with the mean optical depths of states in two sorts of transistor, which were put down to vacancies only by comparison with DFT. On average HSE06's were 17 and 31% too shallow, DD-PBE0's 36 and 13% too deep, and HISS's within 15%. HSE06's gap of amorphous InGaZnO₄ is 21% under measured ones, and DD-PBE0's and HISS's are 8 to 9% over.", "cell": {"atoms": "In18 Ga36 Zn18 O99", "side_Å": 12.97, "film's_density_g/cm³": 5.66}, "site": "cell 4, site 81 (In3Ga), an O that was chosen at random, apart from its cell's others", "that_O_in_the_perfect_film": {"its_metals_(and_how_many_O_each_has)": "Ga at 1.89 Å (4 O), In at 2.14 Å (6 O), In at 2.18 Å (5 O), In at 2.47 Å (6 O)", "Bader_charge_e": -1.3, "electron's_potential_energy_over_the_mean_at_O_eV": -0.37, "atoms_within_3.5_Å_xyz": "O 0.00 0.00 0.00; Ga 1.19 -1.40 0.45; In -1.06 0.19 -1.86; In 0.51 2.11 0.27; In -1.10 -0.15 2.20; O 0.91 -1.05 2.30; O 0.12 1.66 2.33; O 0.59 -2.89 -0.29; O -1.95 2.01 -0.99; O 0.29 2.28 -1.88; O 2.17 0.27 -2.02; O 2.58 1.54 0.66; Zn 1.91 0.67 2.36; O -2.85 0.32 1.25; O -2.78 -0.95 -1.38; O -0.04 -1.15 -3.10; O 3.05 -1.30 0.44; O -1.79 -2.17 1.87"}, "cell's_gap_eV": {"r²SCAN": 1.41, "HSE06": 2.56, "DD-PBE0": 3.64, "HISS": 3.5, "HSE06, relaxed": 2.61}, "calculated_static_permittivity_in_the_correction": 12.2, "charges": [{"charge": "+2", "starting_structures": "30, of which 2 went to another place or bonding", "has_settled_at_another_O_site": {"its_metals_(and_how_many_O_each_has)": "Ga at 1.80 Å (4 O), In at 2.05 Å (6 O), In at 2.26 Å (5 O)", "Bader_charge_e": -1.31, "electron's_potential_energy_over_the_mean_at_O_eV": 0.45}, "from_the_chosen_site_Å": 3.13, "film's_change": {"furthest_move": "O by 1.77 Å", "move_over_0.5_Å": "7 O, 1 Zn, 2 Ga and 3 In", "bonds_broken": "4 In–O, 2 Ga–O and 2 Zn–O", "bonds_made": "4 In–O, 3 Ga–O and 2 Zn–O"}, "atoms_within_3.5_Å_xyz": "O 1.35 0.48 -1.00; Ga -0.23 1.46 -1.34; In 1.70 -0.54 0.94; O 0.76 -2.41 0.53; O -2.11 -1.55 0.24; O -1.77 0.64 -1.98; O -0.61 2.80 -0.15; In -0.85 -2.65 -0.94; O -0.05 -1.58 -2.49; O -1.88 0.24 2.64; O 1.15 -0.33 3.02; O 2.90 1.35 1.12; In 1.85 -0.78 -2.76", "formation_energy_eV": {"r²SCAN": 3.21, "HSE06": 3.57, "DD-PBE0": 4.58, "HISS": 4.79, "HSE06, relaxed": 3.61}, "of_which_the_images'_correction_in_r²SCAN_eV": 0.41, "formation_energy_at_the_chosen_site,_before_it_settles_eV": {"r²SCAN": 3.33, "HSE06": 3.66, "DD-PBE0": 4.67, "HISS": 4.95, "HSE06, relaxed": 3.71}}, {"charge": "+1", "starting_structures": "7, of which 3 gave electrons to the conduction band", "trapped_electrons": {"of_the_highest_filled_level": "In with 4 O has 26% (and gains 0.41 e), In with 5 O has 5% (and gains 0.11 e)", "closest_of_those_metals": "In–In at 3.54 Å, against 3.26 in the perfect film"}, "film's_change": {"furthest_move": "Ga by 1.02 Å", "move_over_0.5_Å": "1 Ga and 2 O", "bonds_broken": "1 In–O", "bonds_made": "2 Ga–O"}, "trapped_electrons'_Kohn–Sham_level_eV": {"r²SCAN": -0.43, "HSE06": -0.9, "DD-PBE0": -1.79, "HISS": -1.33, "HSE06, relaxed": -1.03}, "formation_energy_eV": {"r²SCAN": 4.27, "HSE06": 4.26, "DD-PBE0": 4.8, "HISS": 5.13, "HSE06, relaxed": 4.29}, "of_which_the_images'_correction_in_r²SCAN_eV": 0.1}, {"charge": "0", "starting_structures": "39, of which 9 gave electrons to the conduction band", "trapped_electrons": {"in_a_bond_whose_level_is_mixed_with_r²SCAN's_highest_valence_state,_or_lies_under_it": "In with 4 O (and gains 0.67 e), Ga with 3 O (and gains 0.52 e)", "closest_of_those_metals": "In–Ga at 2.64 Å, against 3.59 in the perfect film"}, "film's_change": {"furthest_move": "O by 1.58 Å", "move_over_0.5_Å": "7 O and 3 In", "bonds_broken": "4 In–O, 1 Ga–O and 1 Zn–O", "bonds_made": "2 In–O, 2 Ga–O and 1 Zn–O"}, "atoms_within_3.5_Å_xyz": "In -0.52 -0.32 -1.20; Ga 1.15 -1.59 0.40; O -1.62 1.11 0.63; In 0.20 2.37 0.55; In -1.13 -0.13 2.26; O 0.06 1.98 -1.64; O 0.81 -1.10 2.21; O 2.39 1.58 0.61; O -2.54 -0.76 -1.31; O 2.19 0.26 -2.02; O 0.27 1.61 2.52; Zn 1.97 0.56 2.27; O 0.03 -1.15 -3.11; O -2.09 -1.91 1.75; O 0.72 -3.25 -0.22; O 3.03 -1.34 0.56", "trapped_electrons'_Kohn–Sham_level_eV": {"HSE06": -2.1, "DD-PBE0": -3.07, "HISS": -2.76, "HSE06, relaxed": -2.1}, "formation_energy_eV": {"r²SCAN": 3.65, "HSE06": 3.42, "DD-PBE0": 3.51, "HISS": 3.93, "HSE06, relaxed": 3.37}}], "level_(+2/0)_from_the_conduction_edge_eV": {"r²SCAN": 0.22, "HSE06": -0.08, "DD-PBE0": -0.53, "HISS": -0.43, "HSE06, relaxed": -0.12}, "stable_charge_at_the_conduction_edge,_before_any_hop": {"r²SCAN": "+2", "HSE06": "0", "DD-PBE0": "0", "HISS": "0", "HSE06, relaxed": "0"}, "those_methods_agree_on_it": false, "levels_with_every_charge_at_the_chosen_site_eV": {"(+2/0)": {"r²SCAN": 0.16, "HSE06": -0.12, "DD-PBE0": -0.58, "HISS": -0.51, "HSE06, relaxed": -0.17}, "(+2/+1)": {"r²SCAN": 0.94, "HSE06": 0.6, "DD-PBE0": 0.14, "HISS": 0.18, "HSE06, relaxed": 0.58}, "(+1/0)": {"r²SCAN": -0.62, "HSE06": -0.84, "DD-PBE0": -1.29, "HISS": -1.2, "HSE06, relaxed": -0.92}}, "correlation_energy_U_there,_the_second_electron's_level_less_the_first's_eV": {"r²SCAN": -1.57, "HSE06": -1.44, "DD-PBE0": -1.43, "HISS": -1.39, "HSE06, relaxed": -1.5}, "repeats": [{"method": "Exact exchange with RPA correlation in our DFT code, on r²SCAN's orbitals, with a screening cutoff of 200 eV and at the same k-point and structures. The program warns of so coarse a mesh, but in one InGaZnO₄ cell a 2×2×2 one moved a level and two barriers by under 0.01 eV (about 1% of a barrier). The gap and the edge are G₀W₀'s, on r²SCAN, with a 2×2×2 mesh and a screening cutoff of 100 eV, and the images' correction is r²SCAN's.", "cell's_gap_eV": 3.09, "level_(+2/0)_from_the_conduction_edge_eV": -0.51}], "notes": ["At charge +2, the film doesn't go back once the defect is undone, but in r²SCAN stays 0.62 eV over where it began.", "At charge +1, in r²SCAN, the highest filled level lies over the conduction edge or within 0.6 eV of it, so in a larger cell the band may take its electrons."], "note_on_the_runs": "A run of rough relaxations has up to four, with the time of all and the steps of the longest.", "run_times": ["rough r²SCAN relaxations of a search, in our DFT code, 56 runs (170 to 171 atoms): 71 to 749 s each on 8 vCPUs (AMD EPYC, Intel Xeon).", "relaxations with a learned potential, and not DFT, 2 runs (170 atoms): 7 to 10 s each on one shared H100.", "r²SCAN relaxation and single point, in our DFT code, 6 runs (170 to 171 atoms): 272 to 597 s each on 8 vCPUs (AMD EPYC, Intel Xeon).", "single points in HSE06, DD-PBE0, HISS, with the search for lower states, in our DFT code, 4 runs (170 to 171 atoms): 36 to 73 s each on one H200.", "HSE06 relaxation and single point, in our DFT code, 4 runs (170 to 171 atoms): 20 to 32 s each on one H200.", "rough r²SCAN relaxations of a search, in our DFT code, 4 runs (170 atoms): 147 to 790 s each on 4 vCPUs (AMD EPYC, Intel Xeon).", "single points in HSE06, DD-PBE0, HISS, with the search for lower states, in our DFT code (170 atoms): 8,249 s on 16 vCPUs (Intel Xeon).", "HSE06 relaxation and single point, in our DFT code (170 atoms): 1,828 s on 16 vCPUs (AMD EPYC).", "the molecule O₂ in each method, in our DFT code (2 atoms): 88 s on one H200.", "r²SCAN force constants by finite differences, in our DFT code (171 atoms): 288 s on 8 vCPUs (AMD EPYC).", "single point with r²SCAN, then GW, in our DFT code (171 atoms): 38 s on one H200.", "single point with r²SCAN, then the RPA, in our DFT code, 2 runs (170 atoms): 88 to 89 s each on one H200.", "rough r²SCAN relaxations of a search, in our DFT code (171 atoms): 12 s on one H200.", "r²SCAN relaxation and single point, in our DFT code (171 atoms): 13 s on one H200.", "single points in r²SCAN, HSE06, DD-PBE0, HISS, with the search for lower states, in our DFT code (171 atoms): 143 s on one H200.", "single points in HSE06, with the search for lower states, in our DFT code (171 atoms): 35 s on one H200."]}